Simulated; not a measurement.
{"property": "XPS core-level shifts at a defect", "host": "cubic BN", "formula": "BN", "space_group": "F-43m", "defect": "Zn on a site of B", "symbol": "Zn_B(-1)", "charge": -1, "series": ["Core-level shifts of the host's atoms around a guest on a site of B in cubic BN"], "method": "Every value is calculated by DFT, and not measured, in the plane-wave PAW program VASP 6.6.1. The cell has 216 sites, on a lattice from r²SCAN in our DFT code, with one mean-value k-point, a cutoff of 410 eV, a finer grid for the density than usual and the PAW files B_GW, N and Zn. The start is the lowest state of this charge in an earlier search of many sites, shapes and spins, in r²SCAN and HSE06. Its relaxation is in the meta-GGA r²SCAN, as a closed shell. That state's bonds, charges and core levels are used to choose at most three atoms, within 5.5 Å of the defect. On that structure, r²SCAN, the screened hybrid HSE06 and the GGA PBEsol give each one's binding energy as the difference of two total energies (ΔSCF), without and with a whole core hole. Its electron leaves the cell, the valence electrons relax, and the atoms and the other core electrons are held. The hole has no spin, and there is no spin–orbit coupling. Such an energy holds a constant of the PAW file, so only its shift is given, from a reference in the same supercell. Our own code aligns each cell with the perfect one by its far atoms' core levels, and takes out the potential of a charged defect's images, as Kumagai and Oba's point charges (Phys. Rev. B 89, 195205) in the crystal's calculated static permittivity. Bader charges are from critic2, with the smooth valence density summed in the whole density's basins, so they can differ from all-electron ones. The warm-ups start from neutral atoms' density, which in a charged cell draws a harmless warning from VASP's mixer (BRMIX).", "definitions": "A positive shift is to a higher binding energy. It's that between two peaks of one sample, with one Fermi level, in the limit of few defects. A defect that moves the Fermi level also moves all the peaks together, which isn't counted. A charged defect's own potential is counted, with no screening by free carriers or by a nearby defect of the other sign. The initial-state part is from the Kohn–Sham core level in the ground state, and the screening part is the rest, which is negative where the electrons screen the hole better than at the reference. The final state is the one that an SCF with a closed shell reached, and there are no satellites, widths or intensities. Few atoms lie beside a dilute defect, so a shift doesn't show that its peak could be seen. A small v is a vacancy.", "lab_check": "This method missed its lab check, whose mark was a mean miss of 25%. On 36 shifts of a host's atom with one or two known bonds changed, r²SCAN's mean miss was 0.63 eV, or 56% of the measured shifts' mean size (59% in HSE06 and 52% in PBEsol). Of the 34 that were measured at 0.3 eV or more, it gave 33 the right sign and 1 almost no shift, but it gave the smaller shift of Si–H in silicon the wrong sign. All are lines of O, C, Si, Ge or As, so no metal's line was checked, and none was measured at a lone defect in a bulk crystal. They are of the same bond at a surface, at an interface or in a film, where its strain, screening and charge differ. Our shift was too large in 13 of the 14 where our defect was charged (mostly O–H), and too small in 15 of the 22 where it was neutral. On 6 shifts between two forms of a guest, mostly in heavily doped or implanted samples, r²SCAN's mean miss was 2.55 eV (89%), with every sign right. Most of that miss is from two shifts in SiO₂ between forms of opposite charge, which it made about 2.5 times too large.", "known_error": "In our tests in r²SCAN, a cell about twice as large moved 35 shifts at 16 charged defects by a mean 0.02 eV (1.5% of their mean size) and at most 0.08, and 12 shifts at 6 neutral ones by a mean 0.04 eV (6%) and at most 0.15, at a deep defect in silicon. A cutoff of 600 eV with harder PAW files for the light elements moved 20 shifts by a mean 0.01 eV (0.7%). Like atoms' core levels in the perfect cells differ by up to 0.04 eV, and mostly by under 0.01, so a shift of under 0.1 eV means little. Searching 47 defects again, with three times the random moves, found a state that was over 0.1 eV lower at 5 of their 154 stable charges (3%), all in oxides.", "notes": ["Zn's own line isn't given, as this defect is the reference for Zn's other forms in this crystal.", "In our test on one pair of gas molecules, the frozen core of this PAW file for B made the B 1s shift 7% larger than all-electron ΔSCF's in PySCF."], "lines": [{"line": "N 1s", "atom": "N5", "which": "the N whose bonds the defect changes most, or one of several such, which is on or near a site of its own, 1.8 Å from the nearest part of the defect", "neighbours_in_r²SCAN": "3 B at 1.50 Å and 1 Zn at 1.82 Å", "Bader_charge_in_r²SCAN_e": -2.16, "against": "the line of N in the perfect crystal", "shift_eV": {"r²SCAN": -1.72, "HSE06": -1.79, "PBEsol": -1.69}, "agreement_between_methods": "The three methods agree on the sign. They span 0.10 eV, or 6% of their mean size.", "parts_in_r²SCAN_eV": {"initial_state": -1.79, "screening": 0.07}, "alignment_and_images_included_in_r²SCAN_eV": -0.49, "reference_sites_in_r²SCAN": [{"neighbours": "4 B at 1.56 Å", "Bader_charge_e": -2.23}]}, {"line": "B 1s", "atom": "B16", "which": "of the B at and around the defect, the one with the largest initial-state shift, which is on or near a site of its own, 2.6 Å from the nearest part of the defect", "neighbours_in_r²SCAN": "4 N at 1.50 to 1.59 Å", "Bader_charge_in_r²SCAN_e": 2.23, "against": "the line of B in the perfect crystal", "shift_eV": {"r²SCAN": -0.74, "HSE06": -0.75, "PBEsol": -0.75}, "agreement_between_methods": "The three methods agree on the sign. They span 0.01 eV, or 1% of their mean size.", "parts_in_r²SCAN_eV": {"initial_state": -0.76, "screening": 0.02}, "alignment_and_images_included_in_r²SCAN_eV": -0.48, "reference_sites_in_r²SCAN": [{"neighbours": "4 N at 1.56 Å", "Bader_charge_e": 2.23}]}], "structure_in_r²SCAN": {"shape": "One Zn lies on a 4-fold site of B, with 4 N at 1.82 Å.", "largest_force_eV_per_Å": 0.01, "nearest_and_most_shifted_atoms": {"columns": "atom, x, y and z (Å from the defect's middle), Bader charge (e), and initial-state shift (eV; B 1s and N 1s) from its own site in the perfect crystal, or for one of the defect's own atoms from its reference", "rows": ["Zn1 0.000 0.000 0.000 +1.09 –", "N2 -1.049 -1.049 1.050 -2.16 -1.78", "N3 -1.049 1.050 -1.049 -2.16 -1.79", "N4 1.050 -1.049 -1.049 -2.16 -1.79", "N5 1.050 1.050 1.049 -2.16 -1.79", "B6 -1.830 -1.830 0.034 +2.23 -0.76", "B7 -1.830 -0.033 1.831 +2.23 -0.76", "B8 -0.033 -1.830 1.831 +2.23 -0.76", "B9 -1.830 0.035 -1.831 +2.23 -0.76", "B10 0.035 -1.831 -1.831 +2.23 -0.76", "B11 1.831 -1.831 -0.034 +2.23 -0.76", "B12 0.035 1.831 1.831 +2.23 -0.76", "B13 -1.830 1.831 -0.034 +2.23 -0.76", "B14 1.831 0.034 1.831 +2.23 -0.76", "B15 1.831 1.831 0.034 +2.23 -0.76", "B16 -0.033 1.831 -1.831 +2.23 -0.76", "B17 1.831 -0.034 -1.831 +2.23 -0.76"]}, "primitive_cell_Å": ["1.8049 -1.8049 0.0000", "-1.8049 0.0000 -1.8049", "1.8049 1.8049 0.0000"], "supercell_matrix": [[-3, 0, 3], [-3, 0, -3], [-3, -6, -3]], "nearest_image_Å": 10.8}, "run_times": ["r²SCAN relaxation in VASP, with core levels and a triplet's single point (216 atoms): 426 s on 16 vCPUs (Intel Xeon).", "r²SCAN relaxation of the perfect cell in VASP, with core levels (216 atoms): 144 s on 16 vCPUs (AMD EPYC).", "r²SCAN single point in VASP, and its Bader charges in critic2, 2 runs (216 atoms): 224 to 241 s each on 16 vCPUs (AMD EPYC, Intel Xeon).", "r²SCAN single points without a core hole and with each, in VASP, from a semilocal warm-up, 3 runs (216 atoms): 187 to 408 s each on 16 vCPUs (AMD EPYC, Intel Xeon).", "HSE06 single point without a core hole, in VASP, from a semilocal warm-up, 2 runs (216 atoms): 376 to 416 s each on 16 vCPUs (AMD EPYC, Intel Xeon).", "HSE06 single point with a core hole, in VASP, from a semilocal warm-up, 4 runs (216 atoms): 417 to 502 s each on 16 vCPUs (AMD EPYC).", "PBEsol single points without a core hole and with each, in VASP, from a semilocal warm-up, 3 runs (216 atoms): 160 to 255 s each on 16 vCPUs (AMD EPYC).", "PBEsol single point without a core hole, in VASP, from a semilocal warm-up (216 atoms): 54 s on 16 vCPUs (AMD EPYC)."]}